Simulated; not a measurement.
{"formula": "Dy2O3", "space_group": "Ia-3", "property": "vacancy", "of": {"defect": "Dy vacancy", "site": ["Dy", "24d", 0.2825, 0, 0.25], "charge": 0}, "method": {"name": "r²SCAN supercell, relaxed in a fixed cell", "program": "our DFT code", "known_error": "In 25 pure metals the vacancy's energy was 0.3 eV from the measured one on average and up to 1.1 eV off, and five vacancies other than O's in compounds with a gap were 0.2 to 1.1 eV too low; no alloy or metallic compound was checked, and of magnetic compounds only two oxides, whose O vacancies were 0.3 and 0.9 eV too high."}, "notes": ["Those differ slightly, which adds to the error of any difference between the runs, and can by itself fail a check.", "It is in a supercell of 80 atoms that repeats every 10.6 Å.", "The 4f electrons of Dy are held in the core, so a vacancy's electrons or holes can't change their number here. If they do in the real crystal, the vacancy takes less energy.", "In the compound the chemical potential of Dy is at most its element's, and wherever it is lower, the vacancy costs less by as much.", "Only the neutral defect was calculated, though in a crystal with a gap a charged one may cost less.", "An element's sites are numbered in the order in which the structure lists them.", "The remaining notes are on the crystal's structure and ground state.", "Dy is calculated as trivalent, with its 4f electrons held in the core, so their moment and levels are left out. Its PAW file is pslibrary's, regenerated with an added f projector that was set by agreement with VASP.", "The gap in r²SCAN is usually too narrow, but the 4f levels that are left out, above all Pr's and Tb's, can really lie inside a wide gap, and make the real one narrower still."], "caution": "Some of these results are doubtful; see the notes after them.", "values": {"formation_energy_with_its_atom_put_in_its_element_eV": 14.09, "the_same_with_no_atom_moved_eV": 15.81, "element_as": "hcp Dy (space group P6_3/mmc; taken without spin, though weak 5d moments would lower that metal by about 20 meV per atom in r²SCAN with 4f frozen)", "change_of_net_moment_without_4f_moments_muB": 1.0}, "structure": {"cell": {"a": 10.598}, "sites": [["Dy", "8a", 0, 0, 0], ["Dy", "24d", 0.2825, 0, 0.25], ["O", "48e", 0.0986, 0.141, 0.6295]], "relaxed_in": "r²SCAN", "starting_structure": "a calculated one from the Materials Project"}, "ground_state": {"method": "r²SCAN", "program": "our DFT code", "energy_above_hull_meV_per_atom": 0, "magnetic_order_without_4f_moments": "none"}, "notes_on_the_results": {"notes": ["Of the sites that DFT relaxed, the cheapest is Dy2.", "Relaxing moves the nearest atoms: 6 O by between 0.22 Å inwards and 0.33 Å outwards. That counts only the distance from the site, and the whole move is up to 0.94 Å. The distances that shorten by 0.4 Å or more, to under 3.6 Å, are 1 O–O from 3.12 to 1.33 Å, 2 Dy–O from 3.99 to 3.43 Å, 4 Dy–O from 4.20 to 3.46 Å and 4 O–O from 3.48 to 3.04 Å.", "The crystal's gap in r²SCAN is 4.50 eV, and the vacancy leaves 2.0 electrons in it, about 0.3 eV above the valence band, and 1.0 empty states in it, about 1.3 eV above the valence band. Further filled levels lie up to about 0.1 eV above the valence band.", "Many real oxides, nitrides and halides trap a hole on one or two anions beside a cation's vacancy, and a functional without exact exchange tends to spread it. So such a vacancy's empty levels may lie much deeper in the gap, and nothing here shows that it is a shallow acceptor.", "A learned potential (PET-OMat) gave DFT its first guesses. It also pushed the atoms around this vacancy to look for other minima, and found five low ones, of which DFT took the four lowest. One of those led DFT to the form that counts. Such a search can miss a still lower one. Six further starting structures for DFT had a new bond between two of the vacancy's anions. Those gave no clearly lower form. Also relaxed: Dy1 from a pushed guess, 0.61 eV higher (its largest move is O's 2.31 Å and its shortest new contact is O–O at 1.35 Å); Dy2 from another pushed guess, 0.63 eV higher (its largest move is O's 1.51 Å, its shortest new contact is O–O at 1.33 Å and its highest filled level lies about 0.3 eV above the valence band); Dy1 from a starting structure with bonded anions, 0.67 eV higher (its largest move is O's 1.39 Å, its shortest new contact is O–O at 1.35 Å and its highest filled level lies about 0.3 eV above the valence band); Dy2 from another pushed guess, 0.78 eV higher; Dy1 from its first guess, 0.95 eV higher; Dy2 from its first guess, 0.96 eV higher; Dy2 from another pushed guess, 0.99 eV higher; Dy2 from a starting structure with bonded anions, 1.10 eV higher.", "The remaining notes are on the crystal's structure and ground state.", "Only estimates put some other structures of this formula higher, so one may still be lower. They rest partly on a stored DFT result in VASP's r²SCAN+rVV10, shifted by a fit to the scale of our DFT code's r²SCAN, and partly on a structure that a learned potential relaxed, and DFT didn't."]}, "run_times": {"this_property": ["The learned potential PET-OMat, relaxations of a supercell with a vacancy (79 atoms, 2 defect positions): 63 s on 16 vCPUs (Intel Xeon).", "Our DFT code, r²SCAN relaxation in a fixed cell, 31 runs (4 k-points): from 13 s (79 atoms, 4 steps) to 2.2 min (79 atoms, spin-polarised, 14 steps) on 16 vCPUs (AMD EPYC), summing to 29 min.", "Our DFT code, r²SCAN single point, 36 runs (79 atoms, spin-polarised): from 16 s (4 k-points) to 89 s (3×3×3 k-mesh) on 16 vCPUs (AMD EPYC), summing to 20 min.", "Our DFT code, r²SCAN single point, 2 runs (40 atoms): 9 s (2×2×2 k-mesh) and 15 s (54 k-points) on 4 vCPUs (AMD EPYC).", "Our DFT code, r²SCAN single point (79 atoms, 4 k-points, spin-polarised): 2.9 min on 16 vCPUs (AMD EPYC).", "Together these used 14 vCPU-hours.", "Its runs, timed or not, include those on the perfect crystal, but not any shared ones behind its element's energy."]}}